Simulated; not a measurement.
{"formula": "AlAs", "space_group": "F-43m", "property": "point defect", "of": {"defect": "Ge on As's site"}, "method": {"name": "HSE06 supercell at one k-point, with the atoms relaxed from where r²SCAN left them after a search in PBEsol, and corrected for its size, with r²SCAN's changes of energy in a larger supercell of 128 atoms", "program": "VASP 6.6.1, with our DFT code for the band gap and the permittivities, and pydefect 0.10.1 for the correction", "known_error": "Only two deep acceptors' levels were checked, which were 0.06 and 0.13 eV deeper than measured; it binds localised holes less deeply than our study in r²SCAN, by up to 2 eV in the widest gaps; those tests had no larger supercell and no relaxation in the hybrid."}, "notes": ["Charges from +3 to −1 were calculated, in a supercell of 54 atoms whose images lie 12.0 Å apart. There, at one mean-value k-point, away from Γ, VASP relaxed twelve defect structures with PBEsol, and then, with r²SCAN, the best at each charge that the defect held. A relaxation stops, often at its first step in the second functional, once it is predicted to gain under 4 meV more in the first or 8 meV in the second, and that gain is counted. One that runs out of steps may have up to 50 meV left. The size correction (after Kumagai and Oba) uses a static permittivity of 10.2.", "Each charge's spin was chosen in PBEsol, at a k-point that splits degenerate levels, so a higher one may be the true one. Only the nearest neighbours are listed, so longer bonds may be left out.", "The remaining notes are on the crystal's structure and ground state.", "The gap in r²SCAN is typically 20 to 30% too narrow, by our tests."], "caution": "Some of these results are doubtful; see the notes after them.", "values": {"host_band_gap_eV": 2.09, "stable_charges": [1, 0, -1], "transition_levels": [{"charges": "+1/0", "above_valence_band_eV": 0.13, "below_conduction_band_eV": 1.96}, {"charges": "0/-1", "above_valence_band_eV": 0.52, "below_conduction_band_eV": 1.58}], "capture_of_a_carrier": {"charge_before": 0, "captures": "electron", "zero_phonon_line_eV": 1.58, "relaxation_energy_eV": 0.33, "mean_phonon_energy_meV": 40, "huang_rhys_factor": 8.5, "classical_barrier_to_nonradiative_capture_eV": 1.15, "emission_peak_if_radiative_eV": 1.24, "emission_width_at_300_K_eV": 0.34}}, "structure": {"cell": {"a": 5.678}, "sites": [["Al", "4a", 0, 0, 0], ["As", "4c", 0.25, 0.25, 0.25]], "relaxed_in": "r²SCAN", "starting_structure": "a measured one from the Crystallography Open Database"}, "ground_state": {"method": "r²SCAN", "program": "our DFT code", "energy_above_hull_meV_per_atom": 0, "magnetic_order": "none"}, "notes_on_the_results": {"notes": ["VASP then relaxed the perfect cell and six of the defect's structures in HSE06, on the same lattice. The perfect cell's atoms hardly moved. The valence-band top is the perfect cell's highest level, moved by r²SCAN's step from its k-point to the true top, and the gap of 2.1 eV is HSE06's by our DFT code.", "With r²SCAN, VASP also relaxed the states that are stable or nearly so in a larger supercell, of 128 atoms whose images lie 16.1 Å apart, and corrected them likewise. That changed their energies by +0.03 eV at +1, +0.12 eV at 0 and −0.01 eV at −1. HSE06 wasn't run in that cell, and its energies at those charges are given the same changes. A still larger cell might move a level by up to as much again, either way.", "As the Fermi level rises through the gap, the defect's charge goes from +1 to 0, then −1. (+1/0) lies 0.13 eV above the valence-band top and 1.96 eV below the conduction-band bottom. (0/−1) lies 0.52 eV above the valence-band top and 1.58 eV below the conduction-band bottom.", "Counting from the valence-band top, the study from r²SCAN's energies, in the same gap, has (+1/0) unsettled at 0.08 eV; (0/−1) at 0.64 eV. That study's energy at a charge of 0 isn't plain r²SCAN's, whose self-interaction tends to spread a carrier. The trapped hole's energy is taken from its orbital, as calculated in the same structure without that carrier.", "At a charge of −1, it has 4 Al at 2.41 Å, where As had 4 Al at 2.46 Å. At a charge of 0, with one unpaired electron and 38% of the atoms' spin on one Ge, it has 4 Al at 2.44 to 2.53 Å, where As had 4 Al at 2.46 Å. At a charge of +1, with two unpaired electrons and 41% of the atoms' spin on one Ge, it has 4 Al at 2.48 to 2.61 Å, where As had 4 Al at 2.46 Å.", "The defect's own relaxation in HSE06 gained 0.19 eV at +3, 0.07 eV at +2, 0.04 eV at +1, 0.02 eV at 0 and 0.00 eV at −1. With self-interaction taken out, the study in r²SCAN traps a hole 0.64 eV from the valence-band top, at a charge of 0. Methods can differ by half an eV or more on such a carrier, even on one structure.", "At a charge of 0 the defect can capture an electron from the conduction-band bottom, which frees 1.58 eV. The atoms then move, by 1.9 amu^½ Å in mass-weighted distance, and give 0.33 eV to phonons, so the emission peaks at 1.24 eV. Of that relaxation, 0.06 eV is the correction for the cell's size, mostly for the ions' polarisation beyond it. The motion and its forces are only those within the cell. By the forces that set off that motion, the phonons' mean energy is 40 meV, and so the Huang–Rhys factor is 8.5. That makes the band 0.27 eV wide at half its height in the cold, and 0.34 eV at 300 K. The two states' parabolas cross 1.2 eV up, which is the classical barrier to capture without light. Any error in HSE06's gap passes into these energies. Stiff modes rule the phonons' mean energy, so the Huang–Rhys factor is a lower bound. In our one test, HSE06 put the emission of C in GaN 0.6 eV too low."]}, "run_times": {"this_property": ["Our DFT code, r²SCAN single point (2 atoms, 6×6×6 k-mesh): 4 s on 4 vCPUs (AMD EPYC).", "Our DFT code, HSE06 single point with band energies (2 atoms, 6×6×6 k-mesh, bands at 1 k-point): 5 s on 16 vCPUs (AMD EPYC).", "Our DFT code, r²SCAN single point with band energies (2 atoms, 7×7×7 k-mesh, bands at 4 k-points): 5 s on 4 vCPUs (AMD EPYC).", "Our DFT code, r²SCAN DFPT Γ-point phonons, permittivity and Born charges with their ground state (2 atoms, 7×7×7 k-mesh, 7×7×7 k-mesh for the density and further k-points of its own for the field's response): 6 s on 4 vCPUs (AMD EPYC).", "pydefect, finite-size charge corrections, 27 runs: 2 to 3 s each on 4 vCPUs (Intel Xeon), summing to 56 s.", "Its runs, timed or not, include those on the perfect crystal, and the semilocal search for the defect's structures."]}}